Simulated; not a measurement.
{"formula": "CoNi", "space_group": "C2", "property": "plasma frequency and Fermi velocity", "method": {"name": "r²SCAN", "program": "The DFT code and BoltzTraP2 26.3.1", "known_error": "In our tests on 28 metals, its plasma frequencies missed the measured ones by 13% in the median and were mostly too high, most of all in the magnets Fe and FeSn, at 1.7 and 2.6 times the measured."}, "notes": ["BoltzTraP2 interpolated the bands from 848 irreducible k-points. The sums over the Fermi surface are at 300 K, without spin–orbit coupling. The plasma frequency is Drude's, unscreened. All electrons are taken to have one mean free path λ, which isn't calculated. Correlations that make electrons heavier are left out.", "These are the figures of the magnetic order that is given, and can change much with that order.", "The remaining notes are on the crystal's structure and ground state.", "r²SCAN puts the magnetic metals Cr, Fe and Co too low in energy beside many of their compounds, so one that has been made can seem unstable, most of all where that element is among its competing phases.", "r²SCAN can give a metal moments that are too large, or that the real one lacks, and can choose the wrong order."], "values": {"plasma_frequency_eV": 6.21, "rms_fermi_velocity_1e5_m_per_s": 4.12, "resistivity_times_mean_free_path_1e-16_ohm_m2": 8.18, "lowest_plasma_frequency_eV": 6.13, "highest_plasma_frequency_eV": 6.28, "resistivity_times_mean_free_path_along_best_axis_1e-16_ohm_m2": 7.09, "resistivity_times_mean_free_path_along_worst_axis_1e-16_ohm_m2": 9.22, "spin_polarisation_of_current_percent": 76}, "structure": {"cell": {"a": 7.398, "b": 4.285, "c": 4.716, "beta": 121.81}, "sites": [["Co", "2a", 0, 0, 0], ["Co", "4c", 0.1662, 0.6688, 0.4975], ["Ni", "2b", 0, 0.1699, 0.5], ["Ni", "4c", 0.1677, 0.5002, 0.0026]], "relaxed_in": "r²SCAN", "starting_structure": "a calculated one from the Alexandria database"}, "ground_state": {"method": "r²SCAN", "program": "dft", "energy_above_hull_meV_per_atom": 34, "magnetic_order": "ferromagnetic"}, "notes_on_the_results": {"notes": ["The plasma frequency is 6.28 eV at 10° from [10−1], 6.22 at 18° from [101] and 6.13 along b, with a root mean square of 6.21.", "The resistivity times λ is 7.09 × 10⁻¹⁶ Ω m² at 2° from the normal to the ab plane, 8.51 at 2° from a and 9.22 along b, with a harmonic mean of 8.18.", "The mean plasma frequency is 5.83 eV for the majority spin and 2.13 eV for the minority spin, which add in squares. In these sums the two spins have 0.13 and 0.79 states per eV and atom, with root-mean-square velocities of 10.2 and 1.53 × 10⁵ m/s. With one relaxation time, the current's spin polarisation is 76%, in favour of the majority spin.", "The remaining notes are on the crystal's structure and ground state.", "The crystal lies 34 meV per atom above another structure of this formula, one from our own calculations in space group Pmma."]}, "run_times": {"this_property": ["r²SCAN single point with band energies, 4 runs (6 atoms, 1,344 k-points, spin-polarised): from 29 s (bands at 320 k-points) to 38 s (bands at 424 k-points) on 16 vCPUs (AMD EPYC), summing to 2.3 min.", "BoltzTraP2, band interpolation and Boltzmann transport, 2 runs (6 atoms, 10 bands): 28 s (320 irreducible k-points) and 29 s (848 irreducible k-points) on 4 vCPUs (AMD EPYC).", "Together these used 41 vCPU-minutes."]}}